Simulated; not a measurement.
{"formula": "Cs4RbCuSb2", "space_group": "R-3m", "property": "band gap", "method": {"name": "HSE06, without phonons or spin–orbit coupling, but for the values that name the coupling", "program": "dft", "known_error": "In our tests on 80 compounds of Cu or Ag, HSE06 missed the measured gap by 0.35 eV on average, and was usually too narrow."}, "notes": ["The change that spin–orbit coupling makes to the gap is from HSE06 made self-consistent with it.", "Coordinates of k are in the reciprocal axes of the conventional cell."], "values": {"band_gap_eV": 1.38, "gap_type": "indirect", "valence_top_at": "zone-boundary point k = (0.5, 0, 0.5)", "conduction_bottom_at": "Γ", "least_direct_gap_eV": 1.75, "least_direct_gap_at": "Γ", "band_gap_with_spin_orbit_eV": 1.36, "least_direct_gap_with_spin_orbit_eV": 1.6}, "structure": {"cell": {"a": 6.371, "c": 29.098}, "sites": [["Cs", "6c", 0, 0, 0.1426], ["Cs", "6c", 0, 0, 0.2844], ["Rb", "3a", 0, 0, 0], ["Cu", "3b", 0, 0, 0.5], ["Sb", "6c", 0, 0, 0.4147]], "relaxed_in": "r²SCAN+rVV10", "starting_structure": "a calculated one from the Open Quantum Materials Database"}, "ground_state": {"method": "r²SCAN+rVV10", "program": "dft", "energy_above_hull_meV_per_atom": 32, "band_gap_eV": 1.17, "band_gap_with_spin_orbit_eV": 1.15, "magnetic_order": "none"}, "run_times": {"this_property": ["HSE06 single point with band energies, 2 runs (8 atoms): 11 s (16 k-points, bands at 1 k-point) and 33 s (49 k-points, bands at 3 k-points) on 16 vCPUs.", "HSE06+SOC single point with band energies (8 atoms, 16 k-points, bands at 1 k-point): 80 s on 16 vCPUs (Intel Xeon).", "Together these used 33 vCPU-minutes."]}}